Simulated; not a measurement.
{"formula": "VS2", "space_group": "P6_3/mmc", "property": "magnetocrystalline anisotropy and orbital moments", "method": {"name": "r²SCAN with spin–orbit coupling, by second variation with a local stand-in for r²SCAN's exchange–correlation kernel in the spins' response", "program": "dft", "known_error": "Our tests hardly cover such a crystal, and so don't give its error."}, "notes": ["Orbital moments are means over a site's atoms, within atomic spheres, in second variation, and positive where parallel to the atom's spin.", "The finest k-mesh has 1,944 points, with 69 empty bands and a smearing of 0.05 eV.", "The anisotropy is for 0 K, and includes the dipolar energy. We haven't tested the orbital moments against measurements.", "The remaining notes are on the crystal's structure and ground state.", "r²SCAN+rVV10 can choose the wrong magnetic order, or give one to a crystal that really has none."], "caution": "Some of these results are doubtful; see the notes after them.", "values": {"anisotropy_constant_MJ_per_m3": -0.4, "anisotropy_energy_meV_per_magnetic_atom": -0.13, "easy_plane_at_right_angles_to": "c", "direction_is_clear_of_the_known_error": null, "orbital_moments_μB": {"spins along c": {"V": -0.008}, "spins along a": {"V": -0.004}}}, "structure": {"cell": {"a": 3.177, "c": 12.077}, "sites": [["V", "2b", 0, 0, 0.25], ["S", "4f", "1/3", "2/3", 0.1275]], "relaxed_in": "r²SCAN+rVV10", "starting_structure": "a guess, made by putting other elements into a known structure and scaling its cell"}, "ground_state": {"method": "r²SCAN+rVV10", "program": "dft", "energy_above_hull_meV_per_atom": 14, "magnetic_order": "antiferromagnetic"}, "notes_on_the_results": {"notes": ["In the calculated order, spins are parallel out to 5.50 Å, and opposed in all of the V–V pairs at 6.04 Å and in none at 6.35 Å. The real crystal's pattern can be another.", "These values may be far off, even in sign, since it is an insulator whose V has 0 of one spin's d orbitals, and none of the other's, over 80% full.", "Spin–orbit coupling is added to the collinear state by second variation. In r²SCAN the spin moments within atomic spheres are V ±0.92, S ±0.06 μB. Without spin–orbit coupling, and on a rough k-mesh, the gap is about 0.2 eV.", "The spins come out lying in the plane at right angles to c. Along c they cost 0.131 meV per magnetic atom more, so K = −0.397 MJ/m³, to within about 0.049 from the k-points and their smearing. In our tests on insulators semilocal functionals have missed by as much as this K, so which direction is easiest is in some doubt.", "In meV per magnetic atom, the energy along a less that along c is made of −0.118 from spin–orbit coupling in second variation and −0.013 from the dipolar fields of every atom's moment, an anion's too (without a sample's shape). Half the change in each element's spin–orbit energy is V −0.095, S −0.022. That splits what two elements cause together equally between them, and would add up to the first part if second order were exact.", "The DFT code's own check of how the spins respond is poor here, so second variation may be far off a self-consistent result.", "The remaining notes are on the crystal's structure and ground state.", "Calculated moments can open a gap as narrow as this crystal's in one that is really a metal, as r²SCAN's do in TaSe₂, though a real gap may also be wider."]}, "run_times": {"this_property": ["r²SCAN single point with force-theorem magnetic anisotropy, 2 runs (6 atoms, 243 k-points, spin-polarised): 39 s and 2.1 min (1,944-point k-mesh for the non-self-consistent bands) on 4 vCPUs (Intel Xeon).", "pymatgen, Ewald sums of magnetic dipoles: 1 s on 4 vCPUs (Intel Xeon).", "Together these used 11 vCPU-minutes."]}}